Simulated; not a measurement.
{"formula": "Tl3BSe3", "space_group": "P2_1/m", "property": "infrared spectrum", "method": {"name": "r²SCAN+rVV10, from the harmonic vibrations at Γ and the Born charges, with the response to a field in r²SCAN", "program": "dft", "known_error": "In our tests of r²SCAN on 200 measured infrared and Raman lines of 41 crystals, half of the frequencies were within 1.6% and nine in ten within 7%, soft ones worst, but no intensity was compared with a measurement."}, "notes": ["By symmetry, the optical modes are 12Ag + 9Bg, seen in Raman spectra alone; and 8Au + 10Bu, seen in infrared spectra alone.", "Only a few kinds of bond are examined in naming a mode's motion, so it may also stretch others.", "The lines are at their harmonic, transverse frequencies. Stability away from Γ wasn't calculated. Intensities are areas, averaged over directions and for a mole of the formula as it's written. A relative one has the largest as 100, and is null where symmetry forbids the line. Brackets give the direction of the field that is absorbed. Only the main shares of the kinetic energy are given.", "The values leave out spin–orbit coupling.", "The remaining notes are on the crystal's structure and ground state.", "Without spin–orbit coupling, a narrow gap in r²SCAN+rVV10 of a compound of Sb, Te, Hg or Tl can be too wide as well as too narrow.", "With spin–orbit coupling a gap in r²SCAN+rVV10 is usually too narrow, so it needn't be nearer the real one than the gap without."], "caution": "Some of these results are doubtful; see the notes after them.", "structure": {"cell": {"a": 5.546, "b": 10.098, "c": 6.832, "beta": 97.01}, "sites": [["Tl", "2e", 0.1921, 0.25, 0.0201], ["Tl", "4f", 0.2679, 0.5571, 0.6672], ["B", "2e", 0.6071, 0.25, 0.7389], ["Se", "2e", 0.3106, 0.25, 0.5519], ["Se", "4f", 0.2456, 0.5822, 0.1669]], "relaxed_in": "r²SCAN+rVV10", "starting_structure": "a measured one from the Crystallography Open Database"}, "values": {"infrared_active_lines": 18, "strongest_line_cm-1": 708, "its_intensity_km_per_mol": 737, "total_intensity_km_per_mol": 2249, "highest_polar_longitudinal_frequency_cm-1": 729, "lines": [{"frequency_cm-1": 20, "symmetry": "Au (∥ b)", "relative_intensity": 0, "raman_active": false, "kinetic_energy": "Tl 79%, Se 20%"}, {"frequency_cm-1": 25, "symmetry": "Au (∥ b)", "relative_intensity": 0, "raman_active": false, "kinetic_energy": "Tl 87%"}, {"frequency_cm-1": 28, "symmetry": "Bg", "relative_intensity": null, "raman_active": true, "kinetic_energy": "Tl 88%"}, {"frequency_cm-1": 32, "symmetry": "Ag", "relative_intensity": null, "raman_active": true, "kinetic_energy": "Tl 78%, Se 22%"}, {"frequency_cm-1": 33, "symmetry": "Ag", "relative_intensity": null, "raman_active": true, "kinetic_energy": "Tl 84%, Se 16%"}, {"frequency_cm-1": 34, "symmetry": "Bg", "relative_intensity": null, "raman_active": true, "kinetic_energy": "Tl 97%"}, {"frequency_cm-1": 36, "symmetry": "Ag", "relative_intensity": null, "raman_active": true, "kinetic_energy": "Tl 84%, Se 15%"}, {"frequency_cm-1": 39, "symmetry": "Bu (⊥ b)", "relative_intensity": 8, "raman_active": false, "kinetic_energy": "Tl 79%, Se 19%"}, {"frequency_cm-1": 42, "symmetry": "Ag", "relative_intensity": null, "raman_active": true, "kinetic_energy": "Tl 93%"}, {"frequency_cm-1": 44, "symmetry": "Bg", "relative_intensity": null, "raman_active": true, "kinetic_energy": "Tl 70%, Se 30%"}, {"frequency_cm-1": 45, "symmetry": "Au (∥ b)", "relative_intensity": 3, "raman_active": false, "kinetic_energy": "Tl 84%, Se 15%"}, {"frequency_cm-1": 46, "symmetry": "Bg", "relative_intensity": null, "raman_active": true, "kinetic_energy": "Tl 83%, Se 17%"}, {"frequency_cm-1": 46, "symmetry": "Bu (⊥ b)", "relative_intensity": 0, "raman_active": false, "kinetic_energy": "Tl 97%"}, {"frequency_cm-1": 53, "symmetry": "Ag", "relative_intensity": null, "raman_active": true, "kinetic_energy": "Tl 90%"}, {"frequency_cm-1": 54, "symmetry": "Au (∥ b)", "relative_intensity": 0, "raman_active": false, "kinetic_energy": "Se 72%, Tl 28%", "motion": "turns BSe₃ groups"}, {"frequency_cm-1": 59, "symmetry": "Bu (⊥ b)", "relative_intensity": 8, "raman_active": false, "kinetic_energy": "Tl 72%, Se 28%"}, {"frequency_cm-1": 59, "symmetry": "Bg", "relative_intensity": null, "raman_active": true, "kinetic_energy": "Se 55%, Tl 45%"}, {"frequency_cm-1": 61, "symmetry": "Bu (⊥ b)", "relative_intensity": 21, "raman_active": false, "kinetic_energy": "Se 51%, Tl 48%"}, {"frequency_cm-1": 62, "symmetry": "Au (∥ b)", "relative_intensity": 21, "raman_active": false, "kinetic_energy": "Se 58%, Tl 39%"}, {"frequency_cm-1": 65, "symmetry": "Ag", "relative_intensity": null, "raman_active": true, "kinetic_energy": "Se 78%, Tl 21%", "motion": "turns BSe₃ groups"}, {"frequency_cm-1": 68, "symmetry": "Bu (⊥ b)", "relative_intensity": 21, "raman_active": false, "kinetic_energy": "Tl 49%, Se 49%"}, {"frequency_cm-1": 71, "symmetry": "Ag", "relative_intensity": null, "raman_active": true, "kinetic_energy": "Se 71%, Tl 27%", "motion": "shifts BSe₃ groups"}, {"frequency_cm-1": 74, "symmetry": "Bu (⊥ b)", "relative_intensity": 2, "raman_active": false, "kinetic_energy": "Se 88%", "motion": "turns BSe₃ groups"}, {"frequency_cm-1": 77, "symmetry": "Bg", "relative_intensity": null, "raman_active": true, "kinetic_energy": "Se 90%"}, {"frequency_cm-1": 83, "symmetry": "Ag", "relative_intensity": null, "raman_active": true, "kinetic_energy": "Se 75%, Tl 21%", "motion": "shifts BSe₃ groups"}, {"frequency_cm-1": 87, "symmetry": "Au (∥ b)", "relative_intensity": 2, "raman_active": false, "kinetic_energy": "Se 90%", "motion": "turns BSe₃ groups"}, {"frequency_cm-1": 96, "symmetry": "Bg", "relative_intensity": null, "raman_active": true, "kinetic_energy": "Se 90%"}, {"frequency_cm-1": 153, "symmetry": "Bg", "relative_intensity": null, "raman_active": true, "kinetic_energy": "Se 97%", "motion": "bends BSe₃ groups"}, {"frequency_cm-1": 155, "symmetry": "Au (∥ b)", "relative_intensity": 4, "raman_active": false, "kinetic_energy": "Se 97%", "motion": "bends BSe₃ groups"}, {"frequency_cm-1": 160, "symmetry": "Bu (⊥ b)", "relative_intensity": 8, "raman_active": false, "kinetic_energy": "Se 97%", "motion": "bends BSe₃ groups"}, {"frequency_cm-1": 165, "symmetry": "Ag", "relative_intensity": null, "raman_active": true, "kinetic_energy": "Se 96%", "motion": "bends BSe₃ groups"}, {"frequency_cm-1": 254, "symmetry": "Bu (⊥ b)", "relative_intensity": 0, "raman_active": false, "kinetic_energy": "Se 100%", "motion": "stretches B–Se symmetrically"}, {"frequency_cm-1": 256, "symmetry": "Ag", "relative_intensity": null, "raman_active": true, "kinetic_energy": "Se 100%", "motion": "stretches B–Se symmetrically"}, {"frequency_cm-1": 361, "symmetry": "Ag", "relative_intensity": null, "raman_active": true, "kinetic_energy": "B 97%", "motion": "bends BSe₃ groups"}, {"frequency_cm-1": 365, "symmetry": "Bu (⊥ b)", "relative_intensity": 9, "raman_active": false, "kinetic_energy": "B 96%", "motion": "bends BSe₃ groups"}, {"frequency_cm-1": 708, "symmetry": "Au (∥ b)", "relative_intensity": 100, "raman_active": false, "kinetic_energy": "B 93%", "motion": "stretches B–Se antisymmetrically"}, {"frequency_cm-1": 709, "symmetry": "Ag", "relative_intensity": null, "raman_active": true, "kinetic_energy": "B 93%", "motion": "stretches B–Se antisymmetrically"}, {"frequency_cm-1": 715, "symmetry": "Bu (⊥ b)", "relative_intensity": 98, "raman_active": false, "kinetic_energy": "B 93%", "motion": "stretches B–Se antisymmetrically"}, {"frequency_cm-1": 725, "symmetry": "Bg", "relative_intensity": null, "raman_active": true, "kinetic_energy": "B 93%", "motion": "stretches B–Se antisymmetrically"}]}, "ground_state": {"method": "r²SCAN+rVV10", "program": "dft", "energy_above_hull_meV_per_atom": 0, "magnetic_order": "none"}, "notes_on_the_results": {"notes": ["The second strongest line, at 715 cm⁻¹, is 98% as strong as the strongest, so a small error could make them change places.", "The Born charges, as means over directions and each element's atoms, are 2.11 for Tl, 1.36 for B and −2.57 for Se. A line's dipole needn't follow from the mean Born charges, since their principal values run from −1.03 to 2.57 for B and from −3.29 to −1.63 for Se.", "The lowest vibration at Γ, at 20 cm⁻¹, is too near zero to tell whether the crystal would distort."]}, "run_times": {"this_property": ["r²SCAN+rVV10 finite-difference Γ-point phonons with their ground state (14 atoms, 60 k-points): 3.3 min on 16 vCPUs (AMD EPYC).", "r²SCAN DFPT permittivity and Born charges with their ground state (14 atoms, 60 k-points, further k-points of its own for the field's response): 1.8 min on 16 vCPUs (AMD EPYC).", "Together these used 83 vCPU-minutes."]}}